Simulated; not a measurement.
{"formula": "Nb2MnRh9", "space_group": "P4/mmm", "property": "orbital make-up of the electronic states", "method": {"name": "r²SCAN, with Löwdin's projections of the states", "program": "our DFT code", "known_error": "In our tests on 61 crystals, our DFT code and VASP agreed within 0.05 eV on a centre and 1 point on a share nine times in ten, but another choice of orbitals often changes a share by 10 to 60% of itself, and typically moves a centre by 0.1 eV, or by 0.3 for an early metal's d and 0.7 for a metal's p."}, "notes": ["Our DFT code projects the states on free atoms' orbitals, made orthogonal by Löwdin's method, and our own script averages over energy, so counts and shares are approximate.", "A shell's centre is the mean energy of the middle 80% of its filled states, over all its element's atoms, and its marks are the means around their 10% and 90% points. Its count includes its share of the bonds, so a formally empty shell has one too.", "Energies are from the Fermi level, and states are counted down to −12 eV, or −17 for Nb 4d. A shell may have gaps between its marks, so its centre is a mean and needn't be a level. Weight in a distant band can pull a mark far out, and the centre too.", "Densities of states are of both spins, and are converged to about 5%, except beside narrow peaks and in dips. Those at the Fermi level are averaged over about 0.1 eV, so beside a steep edge they take in its tail.", "The rest of the states lies in shells that aren't named, such as most elements' outer s, or in no orbital, as between the atoms. Most metals' empty p shells aren't projected on, so their neighbours' counts and shares take in part of that weight.", "The remaining notes are on the crystal's structure and ground state.", "r²SCAN can give a metal moments that are too large, or that the real one lacks, and can choose the wrong order."], "caution": "The crystal's structure or ground state is in some doubt; see the notes after the results.", "values": {"filled_shells": {"Nb 4d": {"electrons_per_atom": 4.0, "centre_eV": -3.21, "lower_mark_eV": -5.4, "upper_mark_eV": -0.8}, "Mn 3d": {"electrons_per_atom": 5.5, "centre_eV": -2.82, "lower_mark_eV": -4.8, "upper_mark_eV": -0.8}, "Rh 4d": {"electrons_per_atom": 8.2, "centre_eV": -2.91, "lower_mark_eV": -5.1, "upper_mark_eV": -0.8}}, "states_at_the_fermi_level_per_eV_per_atom": 0.73, "mean_states_per_eV_per_atom_in_ranges_from_the_fermi_level": {"−1.5 to 0 eV": 1.19, "−0.3 to 0 eV": 0.76, "0 to 0.3 eV": 0.67, "0 to 1.5 eV": 0.57}, "shares_at_the_fermi_level_percent": {"Rh 4d": 72, "Nb 4d": 10, "Mn 3d": 6, "the rest": 12}, "states_at_the_fermi_level_per_eV_per_atom_of_its_element": {"Nb 4d": 0.44, "Mn 3d": 0.49, "Rh 4d": 0.71}}, "structure": {"cell": {"a": 3.852, "c": 11.522}, "sites": [["Nb", "2g", 0, 0, 0.3289], ["Mn", "1a", 0, 0, 0], ["Rh", "1c", 0.5, 0.5, 0], ["Rh", "2e", 0, 0.5, 0.5], ["Rh", "2h", 0.5, 0.5, 0.3334], ["Rh", "4i", 0, 0.5, 0.1661]], "relaxed_in": "r²SCAN", "starting_structure": "a calculated one from the Alexandria database"}, "ground_state": {"method": "r²SCAN", "program": "our DFT code", "energy_above_hull_meV_per_atom": 4, "magnetic_order": "ferromagnetic", "kind_of_order_is_decided_in_this_method": false}, "notes_on_the_results": {"notes": ["Within 1.5 eV of the Fermi level the density of states, per eV and atom and averaged over about 0.1 eV, is highest (1.62) at −1.25 eV. Within 1.5 eV of the Fermi level it is lowest (0.22) at +1.20 eV.", "The remaining notes are on the crystal's structure and ground state.", "The magnetic order is undecided, since the lowest states are too close to rank with confidence."]}, "run_times": {"this_property": ["Our DFT code, r²SCAN single point with density of states (12 atoms, 243 k-points, 1,734-point k-mesh for the density of states, spin-polarised): 48 s on 16 vCPUs (AMD EPYC)."]}}